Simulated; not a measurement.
{"material": "amorphous Er₀.₆Si₀.₄O₁.₇ on GaN", "family": "amorphous insulators on GaN and silicon carbide", "design": {"channel": "GaN", "host": "Er", "guest": "Si", "share": 0.4, "nitrogen": 0}, "what": "one periodic stack of amorphous Er₀.₆Si₀.₄O₁.₇ and GaN(0001), with two interfaces", "formula": "Er24Ga120H18N120O77Si16", "method": "Quenched from the melt with the learned potential PET-MAD, and partly relaxed in r²SCAN (our DFT code) with the channel's inner planes held. The barriers use this stack's line-up, HSE06 edges for the channel, and dielectric-dependent PBE0 edges for the vibrating glass. The channel is two mirrored halves, whose backs are capped with hydrogen and face each other across a gap.", "check_against_measurements": {"summary": "Barriers for holes were compared with 18 photoemission values from three groups, mostly of simple oxides on GaN. A change of insulator within one group's values was 0.63 eV off, against 1.03 eV for predicting no change, but among the metal oxides alone it was hardly better than predicting no change. Barriers for electrons failed the same check (1.6 eV off, no better than no change), and oxynitrides, the interface's own dipole and the other properties are unchecked.", "properties": {"barrier for holes": {"bar": "missed, with an error in a change of 0.63 eV, where 0.5 was allowed and predicting no change gives 1.03", "least_change_taken_as_resolved": "0.65 eV"}}, "failed": {"barrier for electrons": "an error in a change of 1.63 eV, against a bar of 0.50 and 1.60 for predicting no change"}}, "known_limit": "Against 12 measured cases on GaN and SiC, ten of this method's conduction edges were within about 0.8 eV, as often high as low. MgO's was about 3 eV too low, and that of an oxide of Al and Ti 1.5 eV too high. So a change in the barrier for electrons between insulators was no better than predicting none. Where our DFT code holds a lanthanide's 4f shell in the core, it uses pslibrary's PAW files with an added f projector. That projector was set by agreement with VASP, so a repeat in VASP isn't wholly independent.", "caveats": ["The learned potential treated Er as Y. DFT has Er with its 4f shell in the core, so the edges leave out any 4f levels.", "By our own rule, a cell is partly crystallised if its cations' strongest Bragg peak is over half a perfect crystal's. Glassy ones have 0.15 to 0.4 of it, and some lie between.", "The hybrid's gaps of these glasses can miss those of real films by about 2 eV either way. Silica's is 9.9 eV against a measured 8.9 (Afanas'ev and Stesmans, 2000), and MgO's barriers on GaN are 2.3 eV for holes and 0.1 for electrons, against a measured 1.2 and 2.8 (Supardan and colleagues, 2019)."], "quench_ps": 13.8, "partly_crystallised": false, "strongest_bragg_peak_of_the_cations": 0.258, "barriers_ev": {"electrons": 3.135, "holes": 0.561}, "r2scan_gap_at_one_k_point_ev": 1.739, "largest_force_left_ev_angstrom": 0.066, "structure_from_learned_potential": {"lattice_angstrom": [[9.567, 5.524, 0.0], [-9.567, 5.524, 0.0], [0.0, 0.0, 47.558]], "sites_fractional": [["Ga", 0.9944, 0.4978, 0.5903], ["Ga", 0.1637, 0.8305, 0.59], ["Ga", 0.9983, 0.9952, 0.5896], ["Ga", 0.1635, 0.3297, 0.5916], ["Ga", 0.3329, 0.6635, 0.5939], ["Ga", 0.3342, 0.1714, 0.5911], ["Ga", 0.508, 0.5015, 0.5908], ["Ga", 0.6663, 0.838, 0.592], ["Ga", 0.4957, 0.9979, 0.5806], ["Ga", 0.6592, 0.3215, 0.5913], ["Ga", 0.8318, 0.664, 0.5908], ["Ga", 0.8325, 0.162, 0.5875], ["N", 0.1661, 0.6626, 0.5779], ["N", 0.3303, 0.0022, 0.576], ["N", 0.165, 0.1659, 0.577], ["N", 0.3339, 0.4976, 0.5791], ["N", 0.4952, 0.8285, 0.5767], ["N", 0.5001, 0.3323, 0.5763], ["N", 0.6696, 0.6738, 0.577], ["N", 0.8324, 0.997, 0.5761], ["N", 0.6671, 0.1619, 0.5746], ["N", 0.8253, 0.4911, 0.5772], ["N", 0.9993, 0.8298, 0.5758], ["N", 0.9989, 0.3322, 0.5763], ["Ga", 0.167, 0.6659, 0.5362], ["Ga", 0.3303, 0.0006, 0.5344], ["Ga", 0.1664, 0.167, 0.5359], ["Ga", 0.3334, 0.4994, 0.5367], ["Ga", 0.4995, 0.8297, 0.5348], ["Ga", 0.5001, 0.3333, 0.5356], ["Ga", 0.6677, 0.6678, 0.536], ["Ga", 0.8331, 0.9988, 0.5352], ["Ga", 0.6688, 0.1687, 0.5337], ["Ga", 0.8322, 0.4989, 0.536], ["Ga", 0.9994, 0.8326, 0.5354], ["Ga", 0.0009, 0.3339, 0.5354], ["N", 0.0, 0.5, 0.5219], ["N", 0.1667, 0.8333, 0.5219], ["N", 0.0, 0.0, 0.5219], ["N", 0.1667, 0.3333, 0.5219], ["N", 0.3333, 0.6667, 0.5219], ["N", 0.3333, 0.1667, 0.5219], ["N", 0.5, 0.5, 0.5219], ["N", 0.6667, 0.8333, 0.5219], ["N", 0.5, 0.0, 0.5219], ["N", 0.6667, 0.3333, 0.5219], ["N", 0.8333, 0.6667, 0.5219], ["N", 0.8333, 0.1667, 0.5219], ["Ga", 0.0, 0.5, 0.4807], ["Ga", 0.1667, 0.8333, 0.4807], ["Ga", 0.0, 0.0, 0.4807], ["Ga", 0.1667, 0.3333, 0.4807], ["Ga", 0.3333, 0.6667, 0.4807], ["Ga", 0.3333, 0.1667, 0.4807], ["Ga", 0.5, 0.5, 0.4807], ["Ga", 0.6667, 0.8333, 0.4807], ["Ga", 0.5, 0.0, 0.4807], ["Ga", 0.6667, 0.3333, 0.4807], ["Ga", 0.8333, 0.6667, 0.4807], ["Ga", 0.8333, 0.1667, 0.4807], ["N", 0.1667, 0.6667, 0.4673], ["N", 0.3333, 1.0, 0.4673], ["N", 0.1667, 0.1667, 0.4673], ["N", 0.3333, 0.5, 0.4673], ["N", 0.5, 0.8333, 0.4673], ["N", 0.5, 0.3333, 0.4673], ["N", 0.6667, 0.6667, 0.4673], ["N", 0.8333, 1.0, 0.4673], ["N", 0.6667, 0.1667, 0.4673], ["N", 0.8333, 0.5, 0.4673], ["N", 0.0, 0.8333, 0.4673], ["N", 1.0, 0.3333, 0.4673], ["Ga", 0.1667, 0.6667, 0.4261], ["Ga", 0.3333, 1.0, 0.4261], ["Ga", 0.1667, 0.1667, 0.4261], ["Ga", 0.3333, 0.5, 0.4261], ["Ga", 0.5, 0.8333, 0.4261], ["Ga", 0.5, 0.3333, 0.4261], ["Ga", 0.6667, 0.6667, 0.4261], ["Ga", 0.8333, 1.0, 0.4261], ["Ga", 0.6667, 0.1667, 0.4261], ["Ga", 0.8333, 0.5, 0.4261], ["Ga", 0.0, 0.8333, 0.4261], ["Ga", 1.0, 0.3333, 0.4261], ["N", 0.0, 0.5, 0.4127], ["N", 0.1667, 0.8333, 0.4127], ["N", 0.0, 0.0, 0.4127], ["N", 0.1667, 0.3333, 0.4127], ["N", 0.3333, 0.6667, 0.4127], ["N", 0.3333, 0.1667, 0.4127], ["N", 0.5, 0.5, 0.4127], ["N", 0.6667, 0.8333, 0.4127], ["N", 0.5, 0.0, 0.4127], ["N", 0.6667, 0.3333, 0.4127], ["N", 0.8333, 0.6667, 0.4127], ["N", 0.8333, 0.1667, 0.4127], ["Ga", 0.0, 0.5, 0.3715], ["Ga", 0.1667, 0.8333, 0.3715], ["Ga", 0.0, 0.0, 0.3715], ["Ga", 0.1667, 0.3333, 0.3715], ["Ga", 0.3333, 0.6667, 0.3715], ["Ga", 0.3333, 0.1667, 0.3715], ["Ga", 0.5, 0.5, 0.3715], ["Ga", 0.6667, 0.8333, 0.3715], ["Ga", 0.5, 0.0, 0.3715], ["Ga", 0.6667, 0.3333, 0.3715], ["Ga", 0.8333, 0.6667, 0.3715], ["Ga", 0.8333, 0.1667, 0.3715], ["N", 0.1667, 0.6667, 0.3581], ["N", 0.3333, 1.0, 0.3581], ["N", 0.1667, 0.1667, 0.3581], ["N", 0.3333, 0.5, 0.3581], ["N", 0.5, 0.8333, 0.3581], ["N", 0.5, 0.3333, 0.3581], ["N", 0.6667, 0.6667, 0.3581], ["N", 0.8333, 1.0, 0.3581], ["N", 0.6667, 0.1667, 0.3581], ["N", 0.8333, 0.5, 0.3581], ["N", 0.0, 0.8333, 0.3581], ["N", 1.0, 0.3333, 0.3581], ["H", 0.3333, 1.0, 0.3366], ["H", 0.1667, 0.1667, 0.3366], ["H", 0.3333, 0.5, 0.3366], ["H", 0.5, 0.8333, 0.3366], ["H", 0.6667, 0.6667, 0.3366], ["H", 0.6667, 0.1667, 0.3366], ["H", 0.8333, 0.5, 0.3366], ["H", 0.0, 0.8333, 0.3366], ["H", 1.0, 0.3333, 0.3366], ["Ga", 0.0075, 0.5059, 0.0017], ["Ga", 0.1678, 0.8358, 0.0024], ["Ga", 0.0007, 0.0036, 0.0028], ["Ga", 0.1698, 0.3357, 0.0016], ["Ga", 0.3396, 0.6716, 1.0], ["Ga", 0.3299, 0.1616, 0.9996], ["Ga", 0.497, 0.4968, 0.9995], ["Ga", 0.6653, 0.8328, 0.9993], ["Ga", 0.4998, 0.9989, 0.998], ["Ga", 0.6723, 0.3414, 0.9967], ["Ga", 0.8311, 0.6648, 0.0076], ["Ga", 0.8364, 0.1686, 0.9986], ["N", 0.1743, 0.6734, 0.0144], ["N", 0.3343, 0.9993, 0.0141], ["N", 0.1682, 0.1669, 0.0151], ["N", 0.3341, 0.5021, 0.0141], ["N", 0.5042, 0.8373, 0.0142], ["N", 0.5001, 0.3305, 0.0114], ["N", 0.6649, 0.6646, 0.0142], ["N", 0.8315, 0.9993, 0.0132], ["N", 0.6697, 0.172, 0.0106], ["N", 0.8373, 0.5013, 0.0144], ["N", 0.9989, 0.8345, 0.0143], ["N", 0.0003, 0.3358, 0.0136], ["Ga", 0.1688, 0.6677, 0.0551], ["Ga", 0.3347, 0.0005, 0.0547], ["Ga", 0.168, 0.1674, 0.0553], ["Ga", 0.3335, 0.5006, 0.0547], ["Ga", 0.5003, 0.8342, 0.0544], ["Ga", 0.5002, 0.3328, 0.0535], ["Ga", 0.6643, 0.6666, 0.0554], ["Ga", 0.832, 0.9998, 0.0545], ["Ga", 0.6669, 0.1673, 0.053], ["Ga", 0.8333, 0.4977, 0.0556], ["Ga", 0.0013, 0.8348, 0.0561], ["Ga", 0.9998, 0.3329, 0.0546], ["N", 0.0, 0.5, 0.0681], ["N", 0.1667, 0.8333, 0.0681], ["N", 0.0, 0.0, 0.0681], ["N", 0.1667, 0.3333, 0.0681], ["N", 0.3333, 0.6667, 0.0681], ["N", 0.3333, 0.1667, 0.0681], ["N", 0.5, 0.5, 0.0681], ["N", 0.6667, 0.8333, 0.0681], ["N", 0.5, 0.0, 0.0681], ["N", 0.6667, 0.3333, 0.0681], ["N", 0.8333, 0.6667, 0.0681], ["N", 0.8333, 0.1667, 0.0681], ["Ga", 0.0, 0.5, 0.1092], ["Ga", 0.1667, 0.8333, 0.1092], ["Ga", 0.0, 0.0, 0.1092], ["Ga", 0.1667, 0.3333, 0.1092], ["Ga", 0.3333, 0.6667, 0.1092], ["Ga", 0.3333, 0.1667, 0.1092], ["Ga", 0.5, 0.5, 0.1092], ["Ga", 0.6667, 0.8333, 0.1092], ["Ga", 0.5, 0.0, 0.1092], ["Ga", 0.6667, 0.3333, 0.1092], ["Ga", 0.8333, 0.6667, 0.1092], ["Ga", 0.8333, 0.1667, 0.1092], ["N", 0.1667, 0.6667, 0.1227], ["N", 0.3333, 1.0, 0.1227], ["N", 0.1667, 0.1667, 0.1227], ["N", 0.3333, 0.5, 0.1227], ["N", 0.5, 0.8333, 0.1227], ["N", 0.5, 0.3333, 0.1227], ["N", 0.6667, 0.6667, 0.1227], ["N", 0.8333, 1.0, 0.1227], ["N", 0.6667, 0.1667, 0.1227], ["N", 0.8333, 0.5, 0.1227], ["N", 0.0, 0.8333, 0.1227], ["N", 1.0, 0.3333, 0.1227], ["Ga", 0.1667, 0.6667, 0.1638], ["Ga", 0.3333, 1.0, 0.1638], ["Ga", 0.1667, 0.1667, 0.1638], ["Ga", 0.3333, 0.5, 0.1638], ["Ga", 0.5, 0.8333, 0.1638], ["Ga", 0.5, 0.3333, 0.1638], ["Ga", 0.6667, 0.6667, 0.1638], ["Ga", 0.8333, 1.0, 0.1638], ["Ga", 0.6667, 0.1667, 0.1638], ["Ga", 0.8333, 0.5, 0.1638], ["Ga", 0.0, 0.8333, 0.1638], ["Ga", 1.0, 0.3333, 0.1638], ["N", 0.0, 0.5, 0.1773], ["N", 0.1667, 0.8333, 0.1773], ["N", 0.0, 0.0, 0.1773], ["N", 0.1667, 0.3333, 0.1773], ["N", 0.3333, 0.6667, 0.1773], ["N", 0.3333, 0.1667, 0.1773], ["N", 0.5, 0.5, 0.1773], ["N", 0.6667, 0.8333, 0.1773], ["N", 0.5, 0.0, 0.1773], ["N", 0.6667, 0.3333, 0.1773], ["N", 0.8333, 0.6667, 0.1773], ["N", 0.8333, 0.1667, 0.1773], ["Ga", 0.0, 0.5, 0.2184], ["Ga", 0.1667, 0.8333, 0.2184], ["Ga", 0.0, 0.0, 0.2184], ["Ga", 0.1667, 0.3333, 0.2184], ["Ga", 0.3333, 0.6667, 0.2184], ["Ga", 0.3333, 0.1667, 0.2184], ["Ga", 0.5, 0.5, 0.2184], ["Ga", 0.6667, 0.8333, 0.2184], ["Ga", 0.5, 0.0, 0.2184], ["Ga", 0.6667, 0.3333, 0.2184], ["Ga", 0.8333, 0.6667, 0.2184], ["Ga", 0.8333, 0.1667, 0.2184], ["N", 0.1667, 0.6667, 0.2319], ["N", 0.3333, 1.0, 0.2319], ["N", 0.1667, 0.1667, 0.2319], ["N", 0.3333, 0.5, 0.2319], ["N", 0.5, 0.8333, 0.2319], ["N", 0.5, 0.3333, 0.2319], ["N", 0.6667, 0.6667, 0.2319], ["N", 0.8333, 1.0, 0.2319], ["N", 0.6667, 0.1667, 0.2319], ["N", 0.8333, 0.5, 0.2319], ["N", 0.0, 0.8333, 0.2319], ["N", 1.0, 0.3333, 0.2319], ["H", 0.3333, 1.0, 0.2534], ["H", 0.1667, 0.1667, 0.2534], ["H", 0.3333, 0.5, 0.2534], ["H", 0.5, 0.8333, 0.2534], ["H", 0.6667, 0.6667, 0.2534], ["H", 0.6667, 0.1667, 0.2534], ["H", 0.8333, 0.5, 0.2534], ["H", 0.0, 0.8333, 0.2534], ["H", 1.0, 0.3333, 0.2534], ["O", 0.9995, 0.6855, 0.6754], ["O", 0.2822, 0.4585, 0.7713], ["Er", 0.5309, 0.655, 0.657], ["O", 0.8163, 0.6416, 0.8054], ["Si", 0.0647, 0.676, 0.9438], ["O", 0.9193, 0.8963, 0.7484], ["O", 0.1131, 0.8272, 0.7913], ["Er", 0.8371, 0.2668, 0.8196], ["O", 0.6081, 0.2382, 0.6263], ["O", 0.7431, 0.1147, 0.7884], ["Si", 0.1479, 0.9914, 0.9474], ["O", 0.883, 0.6261, 0.8557], ["O", 0.6136, 0.5482, 0.8489], ["O", 0.114, 0.3135, 0.6307], ["Si", 0.9948, 0.0937, 0.8328], ["O", 0.7495, 0.4852, 0.6717], ["O", 0.8769, 0.5365, 0.7371], ["O", 0.2541, 0.6341, 0.8676], ["O", 0.4021, 0.2873, 0.884], ["Er", 0.1123, 0.0371, 0.7252], ["Er", 0.9182, 0.4611, 0.6961], ["O", 0.0206, 0.0211, 0.9619], ["O", 0.6934, 0.1546, 0.8588], ["Si", 0.7544, 0.4541, 0.9284], ["Er", 0.846, 0.9665, 0.6603], ["O", 0.1264, 0.0706, 0.8424], ["Er", 0.8785, 0.034, 0.7739], ["O", 0.8755, 0.1601, 0.9608], ["O", 0.9263, 0.4254, 0.7837], ["Er", 0.1821, 0.3302, 0.6798], ["O", 0.1866, 0.8104, 0.8535], ["O", 0.1028, 0.8274, 0.9616], ["O", 0.3006, 0.7221, 0.8132], ["O", 0.6498, 0.9548, 0.6846], ["Er", 0.2928, 0.8727, 0.7616], ["O", 0.3725, 0.6795, 0.9619], ["O", 0.4773, 0.9788, 0.9609], ["Er", 0.2062, 0.71, 0.6588], ["O", 0.6551, 0.8727, 0.63], ["O", 0.0465, 0.0789, 0.6833], ["Si", 0.8484, 0.6458, 0.6599], ["O", 0.3985, 0.4415, 0.6712], ["O", 0.0058, 0.2061, 0.8098], ["O", 0.4248, 0.0577, 0.7292], ["Er", 0.0442, 0.6347, 0.8826], ["O", 0.4586, 0.0576, 0.7855], ["Er", 0.5922, 0.2871, 0.8788], ["O", 0.4867, 0.6672, 0.9166], ["O", 0.9517, 0.2982, 0.6728], ["Si", 0.3054, 0.7695, 0.8447], ["O", 0.3651, 0.9325, 0.6746], ["Si", 0.5965, 0.8656, 0.7149], ["Si", 0.4105, 0.0683, 0.6962], ["Er", 0.0182, 0.8322, 0.828], ["O", 0.6459, 0.9766, 0.8988], ["O", 0.1401, 0.9903, 0.9146], ["O", 0.564, 0.5183, 0.6273], ["Si", 0.0219, 0.1736, 0.9507], ["O", 0.9916, 0.9847, 0.6279], ["O", 0.1933, 0.8489, 0.6276], ["Er", 0.156, 0.5265, 0.7927], ["O", 0.4929, 0.5165, 0.9618], ["O", 0.1569, 0.3027, 0.9642], ["O", 0.4667, 0.8781, 0.8543], ["Er", 0.4832, 0.5123, 0.885], ["O", 0.3385, 0.2506, 0.765], ["O", 0.8794, 0.6591, 0.6267], ["O", 0.0824, 0.1812, 0.7555], ["O", 0.135, 0.8625, 0.7335], ["Er", 0.8545, 0.1915, 0.8977], ["O", 0.5376, 0.7039, 0.7049], ["Er", 0.5177, 0.339, 0.6564], ["O", 0.781, 0.7456, 0.6679], ["Si", 0.9703, 0.3163, 0.6391], ["O", 0.0281, 0.1747, 0.9173], ["O", 0.9524, 0.1376, 0.8627], ["O", 0.3273, 0.1828, 0.6296], ["O", 0.0457, 0.5584, 0.9652], ["O", 0.6457, 0.796, 0.9617], ["Er", 0.5948, 0.06, 0.6509], ["O", 0.9917, 0.4671, 0.6295], ["Er", 0.1718, 0.0068, 0.6519], ["O", 0.5624, 0.1829, 0.6826], ["Er", 0.434, 0.8631, 0.9254], ["O", 0.2866, 0.1027, 0.9631], ["O", 0.8319, 0.2911, 0.7323], ["Er", 0.3197, 0.5983, 0.728], ["O", 0.4703, 0.0581, 0.8905], ["Si", 0.7464, 0.5497, 0.8336], ["O", 0.1731, 0.5459, 0.6914], ["O", 0.3021, 0.1243, 0.6897], ["Er", 0.95, 0.7325, 0.7602], ["Er", 0.4917, 0.2531, 0.7923], ["O", 0.7176, 0.9638, 0.7372], ["O", 0.2587, 0.3638, 0.7225], ["Er", 0.178, 0.1652, 0.8846], ["Si", 0.1479, 0.4592, 0.8649], ["O", 0.3523, 0.673, 0.6329], ["O", 0.2464, 0.3948, 0.8711], ["O", 0.8939, 0.9428, 0.8176], ["O", 0.6885, 0.3765, 0.8313], ["Si", 0.5683, 0.0119, 0.8736], ["O", 0.7164, 0.4174, 0.9612], ["O", 0.9151, 0.6063, 0.9259], ["O", 0.1953, 0.645, 0.7552], ["O", 0.7638, 0.3303, 0.9113], ["Si", 0.83, 0.397, 0.7558], ["Si", 0.2414, 0.3135, 0.7553], ["O", 0.6686, 0.3233, 0.7664], ["O", 0.0624, 0.4441, 0.8362], ["O", 0.8318, 0.171, 0.6278], ["O", 0.0282, 0.425, 0.8888], ["Si", 0.5033, 0.6583, 0.9501], ["Er", 0.6239, 0.0998, 0.7512], ["O", 0.6481, 0.4773, 0.9089], ["O", 0.4577, 0.8424, 0.733], ["O", 0.186, 0.7314, 0.9207]]}, "structure_after_r2scan": {"lattice_angstrom": [[9.567, 5.524, 0.0], [-9.567, 5.524, 0.0], [0.0, 0.0, 47.558]], "sites_fractional": [["Ga", 0.9936, 0.4973, 0.5902], ["Ga", 0.1626, 0.8307, 0.591], ["Ga", 0.9968, 0.995, 0.5897], ["Ga", 0.162, 0.3294, 0.5919], ["Ga", 0.3319, 0.6641, 0.5942], ["Ga", 0.3338, 0.1715, 0.591], ["Ga", 0.5075, 0.5016, 0.5908], ["Ga", 0.666, 0.8363, 0.592], ["Ga", 0.4957, 0.9987, 0.5819], ["Ga", 0.6591, 0.3218, 0.5913], ["Ga", 0.8313, 0.6635, 0.5906], ["Ga", 0.8313, 0.1618, 0.5879], ["N", 0.1655, 0.6635, 0.5782], ["N", 0.3297, 0.0017, 0.5763], ["N", 0.1642, 0.1661, 0.5771], ["N", 0.3329, 0.4977, 0.5793], ["N", 0.4951, 0.8292, 0.577], ["N", 0.4998, 0.3326, 0.5763], ["N", 0.6692, 0.6726, 0.5768], ["N", 0.8314, 0.9972, 0.5761], ["N", 0.6668, 0.1621, 0.5747], ["N", 0.8251, 0.4914, 0.577], ["N", 0.9991, 0.8301, 0.5759], ["N", 0.9982, 0.3315, 0.5763], ["Ga", 0.167, 0.6662, 0.5366], ["Ga", 0.3304, 0.0005, 0.5349], ["Ga", 0.1662, 0.1671, 0.5361], ["Ga", 0.3332, 0.4994, 0.537], ["Ga", 0.4995, 0.8302, 0.5353], ["Ga", 0.5001, 0.3335, 0.5358], ["Ga", 0.6677, 0.6678, 0.536], ["Ga", 0.833, 0.9989, 0.5354], ["Ga", 0.6685, 0.1684, 0.534], ["Ga", 0.832, 0.4989, 0.536], ["Ga", 0.9996, 0.8327, 0.5356], ["Ga", 0.0007, 0.3337, 0.5355], ["N", 0.0, 0.5, 0.5219], ["N", 0.1667, 0.8333, 0.5219], ["N", 0.0, 0.0, 0.5219], ["N", 0.1667, 0.3333, 0.5219], ["N", 0.3333, 0.6667, 0.5219], ["N", 0.3333, 0.1667, 0.5219], ["N", 0.5, 0.5, 0.5219], ["N", 0.6667, 0.8333, 0.5219], ["N", 0.5, 0.0, 0.5219], ["N", 0.6667, 0.3333, 0.5219], ["N", 0.8333, 0.6667, 0.5219], ["N", 0.8333, 0.1667, 0.5219], ["Ga", 0.0, 0.5, 0.4807], ["Ga", 0.1667, 0.8333, 0.4807], ["Ga", 0.0, 0.0, 0.4807], ["Ga", 0.1667, 0.3333, 0.4807], ["Ga", 0.3333, 0.6667, 0.4807], ["Ga", 0.3333, 0.1667, 0.4807], ["Ga", 0.5, 0.5, 0.4807], ["Ga", 0.6667, 0.8333, 0.4807], ["Ga", 0.5, 0.0, 0.4807], ["Ga", 0.6667, 0.3333, 0.4807], ["Ga", 0.8333, 0.6667, 0.4807], ["Ga", 0.8333, 0.1667, 0.4807], ["N", 0.1667, 0.6667, 0.4673], ["N", 0.3333, 1.0, 0.4673], ["N", 0.1667, 0.1667, 0.4673], ["N", 0.3333, 0.5, 0.4673], ["N", 0.5, 0.8333, 0.4673], ["N", 0.5, 0.3333, 0.4673], ["N", 0.6667, 0.6667, 0.4673], ["N", 0.8333, 1.0, 0.4673], ["N", 0.6667, 0.1667, 0.4673], ["N", 0.8333, 0.5, 0.4673], ["N", 0.0, 0.8333, 0.4673], ["N", 1.0, 0.3333, 0.4673], ["Ga", 0.1667, 0.6667, 0.4261], ["Ga", 0.3333, 1.0, 0.4261], ["Ga", 0.1667, 0.1667, 0.4261], ["Ga", 0.3333, 0.5, 0.4261], ["Ga", 0.5, 0.8333, 0.4261], ["Ga", 0.5, 0.3333, 0.4261], ["Ga", 0.6667, 0.6667, 0.4261], ["Ga", 0.8333, 1.0, 0.4261], ["Ga", 0.6667, 0.1667, 0.4261], ["Ga", 0.8333, 0.5, 0.4261], ["Ga", 0.0, 0.8333, 0.4261], ["Ga", 1.0, 0.3333, 0.4261], ["N", 0.0, 0.5, 0.4127], ["N", 0.1667, 0.8333, 0.4127], ["N", 0.0, 0.0, 0.4127], ["N", 0.1667, 0.3333, 0.4127], ["N", 0.3333, 0.6667, 0.4127], ["N", 0.3333, 0.1667, 0.4127], ["N", 0.5, 0.5, 0.4127], ["N", 0.6667, 0.8333, 0.4127], ["N", 0.5, 0.0, 0.4127], ["N", 0.6667, 0.3333, 0.4127], ["N", 0.8333, 0.6667, 0.4127], ["N", 0.8333, 0.1667, 0.4127], ["Ga", 0.0, 0.5, 0.3715], ["Ga", 0.1667, 0.8333, 0.3715], ["Ga", 0.0, 0.0, 0.3715], ["Ga", 0.1667, 0.3333, 0.3715], ["Ga", 0.3333, 0.6667, 0.3715], ["Ga", 0.3333, 0.1667, 0.3715], ["Ga", 0.5, 0.5, 0.3715], ["Ga", 0.6667, 0.8333, 0.3715], ["Ga", 0.5, 0.0, 0.3715], ["Ga", 0.6667, 0.3333, 0.3715], ["Ga", 0.8333, 0.6667, 0.3715], ["Ga", 0.8333, 0.1667, 0.3715], ["N", 0.1667, 0.6667, 0.3581], ["N", 0.3333, 1.0, 0.3581], ["N", 0.1667, 0.1667, 0.3581], ["N", 0.3333, 0.5, 0.3581], ["N", 0.5, 0.8333, 0.3581], ["N", 0.5, 0.3333, 0.3581], ["N", 0.6667, 0.6667, 0.3581], ["N", 0.8333, 1.0, 0.3581], ["N", 0.6667, 0.1667, 0.3581], ["N", 0.8333, 0.5, 0.3581], ["N", 0.0, 0.8333, 0.3581], ["N", 1.0, 0.3333, 0.3581], ["H", 0.3333, 1.0, 0.3366], ["H", 0.1667, 0.1667, 0.3366], ["H", 0.3333, 0.5, 0.3366], ["H", 0.5, 0.8333, 0.3366], ["H", 0.6667, 0.6667, 0.3366], ["H", 0.6667, 0.1667, 0.3366], ["H", 0.8333, 0.5, 0.3366], ["H", 0.0, 0.8333, 0.3366], ["H", 1.0, 0.3333, 0.3366], ["Ga", 0.0077, 0.5065, 0.0008], ["Ga", 0.1677, 0.8356, 0.0013], ["Ga", 0.0009, 0.0042, 0.0019], ["Ga", 0.1694, 0.3356, 0.0008], ["Ga", 0.3399, 0.6714, 0.9991], ["Ga", 0.33, 0.1616, 0.9992], ["Ga", 0.4974, 0.4969, 0.999], ["Ga", 0.6652, 0.8323, 0.9985], ["Ga", 0.499, 0.9979, 0.9968], ["Ga", 0.6729, 0.3419, 0.9959], ["Ga", 0.8313, 0.6649, 0.0067], ["Ga", 0.8363, 0.1686, 0.998], ["N", 0.1747, 0.6739, 0.0139], ["N", 0.3341, 0.9988, 0.0136], ["N", 0.1681, 0.1672, 0.0147], ["N", 0.334, 0.5018, 0.0137], ["N", 0.5044, 0.8371, 0.0137], ["N", 0.5008, 0.3307, 0.0111], ["N", 0.6652, 0.6646, 0.0139], ["N", 0.8319, 0.9992, 0.0128], ["N", 0.669, 0.1715, 0.01], ["N", 0.8376, 0.5014, 0.0141], ["N", 0.9995, 0.8352, 0.0137], ["N", 0.0005, 0.3364, 0.0132], ["Ga", 0.1689, 0.6679, 0.0547], ["Ga", 0.3347, 0.0003, 0.0543], ["Ga", 0.1679, 0.1675, 0.055], ["Ga", 0.3332, 0.5006, 0.0544], ["Ga", 0.5003, 0.8343, 0.054], ["Ga", 0.5003, 0.3328, 0.0533], ["Ga", 0.6644, 0.6667, 0.0551], ["Ga", 0.832, 0.9997, 0.0542], ["Ga", 0.6666, 0.1671, 0.0527], ["Ga", 0.8334, 0.4979, 0.0552], ["Ga", 0.0013, 0.8349, 0.0556], ["Ga", 0.9998, 0.3331, 0.0542], ["N", 0.0, 0.5, 0.0681], ["N", 0.1667, 0.8333, 0.0681], ["N", 0.0, 0.0, 0.0681], ["N", 0.1667, 0.3333, 0.0681], ["N", 0.3333, 0.6667, 0.0681], ["N", 0.3333, 0.1667, 0.0681], ["N", 0.5, 0.5, 0.0681], ["N", 0.6667, 0.8333, 0.0681], ["N", 0.5, 0.0, 0.0681], ["N", 0.6667, 0.3333, 0.0681], ["N", 0.8333, 0.6667, 0.0681], ["N", 0.8333, 0.1667, 0.0681], ["Ga", 0.0, 0.5, 0.1092], ["Ga", 0.1667, 0.8333, 0.1092], ["Ga", 0.0, 0.0, 0.1092], ["Ga", 0.1667, 0.3333, 0.1092], ["Ga", 0.3333, 0.6667, 0.1092], ["Ga", 0.3333, 0.1667, 0.1092], ["Ga", 0.5, 0.5, 0.1092], ["Ga", 0.6667, 0.8333, 0.1092], ["Ga", 0.5, 0.0, 0.1092], ["Ga", 0.6667, 0.3333, 0.1092], ["Ga", 0.8333, 0.6667, 0.1092], ["Ga", 0.8333, 0.1667, 0.1092], ["N", 0.1667, 0.6667, 0.1227], ["N", 0.3333, 1.0, 0.1227], ["N", 0.1667, 0.1667, 0.1227], ["N", 0.3333, 0.5, 0.1227], ["N", 0.5, 0.8333, 0.1227], ["N", 0.5, 0.3333, 0.1227], ["N", 0.6667, 0.6667, 0.1227], ["N", 0.8333, 1.0, 0.1227], ["N", 0.6667, 0.1667, 0.1227], ["N", 0.8333, 0.5, 0.1227], ["N", 0.0, 0.8333, 0.1227], ["N", 1.0, 0.3333, 0.1227], ["Ga", 0.1667, 0.6667, 0.1638], ["Ga", 0.3333, 1.0, 0.1638], ["Ga", 0.1667, 0.1667, 0.1638], ["Ga", 0.3333, 0.5, 0.1638], ["Ga", 0.5, 0.8333, 0.1638], ["Ga", 0.5, 0.3333, 0.1638], ["Ga", 0.6667, 0.6667, 0.1638], ["Ga", 0.8333, 1.0, 0.1638], ["Ga", 0.6667, 0.1667, 0.1638], ["Ga", 0.8333, 0.5, 0.1638], ["Ga", 0.0, 0.8333, 0.1638], ["Ga", 1.0, 0.3333, 0.1638], ["N", 0.0, 0.5, 0.1773], ["N", 0.1667, 0.8333, 0.1773], ["N", 0.0, 0.0, 0.1773], ["N", 0.1667, 0.3333, 0.1773], ["N", 0.3333, 0.6667, 0.1773], ["N", 0.3333, 0.1667, 0.1773], ["N", 0.5, 0.5, 0.1773], ["N", 0.6667, 0.8333, 0.1773], ["N", 0.5, 0.0, 0.1773], ["N", 0.6667, 0.3333, 0.1773], ["N", 0.8333, 0.6667, 0.1773], ["N", 0.8333, 0.1667, 0.1773], ["Ga", 0.0, 0.5, 0.2184], ["Ga", 0.1667, 0.8333, 0.2184], ["Ga", 0.0, 0.0, 0.2184], ["Ga", 0.1667, 0.3333, 0.2184], ["Ga", 0.3333, 0.6667, 0.2184], ["Ga", 0.3333, 0.1667, 0.2184], ["Ga", 0.5, 0.5, 0.2184], ["Ga", 0.6667, 0.8333, 0.2184], ["Ga", 0.5, 0.0, 0.2184], ["Ga", 0.6667, 0.3333, 0.2184], ["Ga", 0.8333, 0.6667, 0.2184], ["Ga", 0.8333, 0.1667, 0.2184], ["N", 0.1667, 0.6667, 0.2319], ["N", 0.3333, 1.0, 0.2319], ["N", 0.1667, 0.1667, 0.2319], ["N", 0.3333, 0.5, 0.2319], ["N", 0.5, 0.8333, 0.2319], ["N", 0.5, 0.3333, 0.2319], ["N", 0.6667, 0.6667, 0.2319], ["N", 0.8333, 1.0, 0.2319], ["N", 0.6667, 0.1667, 0.2319], ["N", 0.8333, 0.5, 0.2319], ["N", 0.0, 0.8333, 0.2319], ["N", 1.0, 0.3333, 0.2319], ["H", 0.3333, 1.0, 0.2534], ["H", 0.1667, 0.1667, 0.2534], ["H", 0.3333, 0.5, 0.2534], ["H", 0.5, 0.8333, 0.2534], ["H", 0.6667, 0.6667, 0.2534], ["H", 0.6667, 0.1667, 0.2534], ["H", 0.8333, 0.5, 0.2534], ["H", 0.0, 0.8333, 0.2534], ["H", 1.0, 0.3333, 0.2534], ["O", 0.0008, 0.6814, 0.6746], ["O", 0.263, 0.4648, 0.7692], ["Er", 0.5254, 0.6533, 0.6568], ["O", 0.8167, 0.6388, 0.805], ["Si", 0.0656, 0.6769, 0.9425], ["O", 0.9167, 0.899, 0.7467], ["O", 0.1112, 0.8221, 0.7898], ["Er", 0.8447, 0.267, 0.8184], ["O", 0.605, 0.2387, 0.6261], ["O", 0.748, 0.12, 0.7871], ["Si", 0.1492, 0.994, 0.9465], ["O", 0.8854, 0.6154, 0.8545], ["O", 0.6159, 0.5429, 0.8494], ["O", 0.1118, 0.3142, 0.6309], ["Si", 0.9857, 0.0788, 0.8329], ["O", 0.7489, 0.4835, 0.6712], ["O", 0.8789, 0.5415, 0.7363], ["O", 0.2496, 0.6299, 0.8659], ["O", 0.4003, 0.2859, 0.8821], ["Er", 0.1026, 0.0413, 0.7237], ["Er", 0.9197, 0.465, 0.6959], ["O", 0.0214, 0.023, 0.9609], ["O", 0.6953, 0.1542, 0.8577], ["Si", 0.754, 0.4511, 0.9271], ["Er", 0.8416, 0.9595, 0.6601], ["O", 0.1176, 0.0572, 0.8429], ["Er", 0.8784, 0.0323, 0.774], ["O", 0.8738, 0.1585, 0.9604], ["O", 0.9239, 0.4258, 0.7829], ["Er", 0.1801, 0.3364, 0.6804], ["O", 0.1807, 0.8049, 0.8527], ["O", 0.1029, 0.8284, 0.9602], ["O", 0.3038, 0.7295, 0.8122], ["O", 0.6553, 0.9612, 0.6846], ["Er", 0.2934, 0.8825, 0.7598], ["O", 0.3728, 0.6777, 0.9609], ["O", 0.4745, 0.9737, 0.9598], ["Er", 0.2134, 0.7213, 0.6602], ["O", 0.6565, 0.8631, 0.63], ["O", 0.0437, 0.0844, 0.6819], ["Si", 0.8488, 0.6443, 0.6597], ["O", 0.3928, 0.4397, 0.6698], ["O", 0.9957, 0.1905, 0.8099], ["O", 0.4285, 0.063, 0.7288], ["Er", 0.0461, 0.6314, 0.8816], ["O", 0.4593, 0.0623, 0.7839], ["Er", 0.5915, 0.2883, 0.8774], ["O", 0.487, 0.6643, 0.9157], ["O", 0.9504, 0.304, 0.673], ["Si", 0.3038, 0.7696, 0.8441], ["O", 0.3744, 0.9378, 0.6744], ["Si", 0.5945, 0.8682, 0.7146], ["Si", 0.4088, 0.0714, 0.6961], ["Er", 0.0142, 0.8225, 0.8265], ["O", 0.6423, 0.9796, 0.899], ["O", 0.143, 0.9966, 0.9138], ["O", 0.5633, 0.5202, 0.6273], ["Si", 0.0202, 0.1743, 0.9496], ["O", 0.9893, 0.9863, 0.6278], ["O", 0.1907, 0.8531, 0.6287], ["Er", 0.1519, 0.5469, 0.7905], ["O", 0.4922, 0.5136, 0.9612], ["O", 0.1547, 0.3039, 0.9633], ["O", 0.4629, 0.8767, 0.8551], ["Er", 0.4814, 0.5062, 0.8841], ["O", 0.353, 0.2814, 0.7687], ["O", 0.8775, 0.6594, 0.6265], ["O", 0.0876, 0.1775, 0.7561], ["O", 0.1364, 0.8748, 0.7324], ["Er", 0.8533, 0.1906, 0.8959], ["O", 0.5318, 0.7071, 0.7032], ["Er", 0.5163, 0.3426, 0.6559], ["O", 0.7837, 0.7453, 0.6683], ["Si", 0.968, 0.3165, 0.6394], ["O", 0.0264, 0.1774, 0.9162], ["O", 0.9447, 0.1254, 0.8625], ["O", 0.3269, 0.1857, 0.6294], ["O", 0.0463, 0.5607, 0.9643], ["O", 0.6453, 0.7934, 0.961], ["Er", 0.6034, 0.0743, 0.6532], ["O", 0.986, 0.464, 0.6287], ["Er", 0.1694, 0.0149, 0.6515], ["O", 0.5585, 0.1911, 0.6822], ["Er", 0.4358, 0.8567, 0.9247], ["O", 0.287, 0.1038, 0.9627], ["O", 0.8298, 0.2947, 0.7309], ["Er", 0.3164, 0.6022, 0.7278], ["O", 0.4713, 0.0664, 0.8888], ["Si", 0.7467, 0.5445, 0.833], ["O", 0.1757, 0.549, 0.691], ["O", 0.2935, 0.1178, 0.6895], ["Er", 0.9548, 0.7401, 0.7579], ["Er", 0.5008, 0.2594, 0.7923], ["O", 0.7134, 0.964, 0.7376], ["O", 0.2574, 0.3623, 0.7223], ["Er", 0.176, 0.1644, 0.8833], ["Si", 0.1472, 0.4556, 0.862], ["O", 0.3491, 0.6747, 0.6333], ["O", 0.2446, 0.3915, 0.8699], ["O", 0.8906, 0.9307, 0.8161], ["O", 0.6838, 0.3707, 0.8295], ["Si", 0.5675, 0.015, 0.8732], ["O", 0.7205, 0.4183, 0.9603], ["O", 0.9166, 0.6042, 0.9241], ["O", 0.1935, 0.658, 0.7524], ["O", 0.7629, 0.3279, 0.9098], ["Si", 0.8287, 0.4002, 0.7548], ["Si", 0.2415, 0.3195, 0.756], ["O", 0.6664, 0.3247, 0.7645], ["O", 0.0705, 0.4391, 0.8322], ["O", 0.829, 0.17, 0.6281], ["O", 0.0207, 0.4195, 0.8846], ["Si", 0.5032, 0.6552, 0.9492], ["Er", 0.6255, 0.103, 0.7512], ["O", 0.6447, 0.4726, 0.9081], ["O", 0.4539, 0.8436, 0.732], ["O", 0.1881, 0.7306, 0.9196]]}, "definitions": "The barrier for holes is the channel's valence edge less the insulator's, and that for electrons is the insulator's conduction edge less the channel's. By our own rule, the glass's valence edge passes over one filled level for every 20 anions, which in oxides usually puts it 0.2 to 0.7 eV under the highest, and with nitrogen can put it further. Its conduction edge passes over up to as many empty levels that are spread over fewer than ten atoms.", "run_times": ["r²SCAN and HSE06 on the channel's crystal in our DFT code (4 atoms): 11 s on 16 vCPUs (Intel Xeon).", "melt, quench and vibrations of the glass with PET-MAD, 6 runs (108 atoms): 852 to 1,133 s each on 4 vCPUs (Intel Xeon).", "r²SCAN relaxation of the glass in our DFT code, 6 runs (108 atoms): 168 to 344 s each on 16 vCPUs (AMD EPYC).", "levels of the glass in our DFT code, once with HSE06 and twice with dielectric-dependent PBE0, 6 runs (108 atoms): 267 to 700 s each on 16 vCPUs (AMD EPYC, Intel Xeon).", "melt and quench of the insulator on the channel with PET-MAD, 10 runs (285 atoms): 665 to 1,857 s each on 16 vCPUs (AMD EPYC, Intel Xeon).", "r²SCAN relaxation of the stack in our DFT code, 10 runs (375 atoms): 741 to 1,275 s each on 16 vCPUs (Intel Xeon)."]}